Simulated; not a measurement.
{"formula": "EuYbPd2Pb4", "space_group": "Amm2", "property": "orbital make-up of the electronic states", "method": {"name": "r²SCAN, with Löwdin's projections of the states", "program": "our DFT code", "known_error": "In our tests on 61 crystals, our DFT code and VASP agreed within 0.05 eV on a centre and 1 point on a share nine times in ten, but another choice of orbitals often changes a share by 10 to 60% of itself, and typically moves a centre by 0.1 eV, or by 0.3 for an early metal's d and 0.7 for a metal's p."}, "notes": ["Our DFT code projects the states on free atoms' orbitals, made orthogonal by Löwdin's method, and our own script averages over energy, so counts and shares are approximate.", "A shell's centre is the mean energy of the middle 80% of its filled states, over all its element's atoms, and its marks are the means around their 10% and 90% points. Its count includes its share of the bonds, so a formally empty shell has one too.", "Energies are from the Fermi level, and states are counted down to −12 eV, or −17 for Eu 5d, Yb 5d, Pb 6s and Pb 6p. A shell may have gaps between its marks, so its centre is a mean and needn't be a level. Weight in a distant band can pull a mark far out, and the centre too.", "Densities of states are of both spins, and are converged to about 5%, except beside narrow peaks and in dips. Those at the Fermi level are averaged over about 0.1 eV, so beside a steep edge they take in its tail.", "The rest of the states lies in shells that aren't named, such as most elements' outer s, or in no orbital, as between the atoms. Most metals' empty p shells aren't projected on, so their neighbours' counts and shares take in part of that weight.", "The d shells of Eu and Yb are wide enough to take in part of the neighbours' states, so their weight in the filled states and at the Fermi level can be too high.", "The remaining notes are on the crystal's structure and ground state.", "r²SCAN puts Eu's filled 4f levels too high, which narrows the gap of a compound of divalent Eu or closes it, and its volume can be 5% too small. r²SCAN binds trivalent Yb too weakly, by about 0.6 eV for each Yb atom beyond its usual error, and divalent YbCl₂ by 0.4, in our tests against measurement. It also puts Yb's filled 4f levels too high, which narrows the gap of a compound of divalent Yb or closes it.", "r²SCAN can choose the wrong magnetic order in a metal."], "caution": "The crystal's structure or ground state is in some doubt; see the notes after the results.", "values": {"filled_shells": {"Eu 5d": {"electrons_per_atom": 1.6, "centre_eV": -3.15, "lower_mark_eV": -9.2, "upper_mark_eV": -0.4}, "Eu 4f": {"electrons_per_atom": 6.9, "centre_eV": -0.37, "lower_mark_eV": -0.5, "upper_mark_eV": -0.3}, "Yb 5d": {"electrons_per_atom": 1.6, "centre_eV": -3.88, "lower_mark_eV": -9.6, "upper_mark_eV": -0.5}, "Yb 4f": {"electrons_per_atom": 13.8, "centre_eV": -0.3, "lower_mark_eV": -0.4, "upper_mark_eV": -0.2}, "Pd 4d": {"electrons_per_atom": 9.3, "centre_eV": -3.12, "lower_mark_eV": -4.0, "upper_mark_eV": -2.0}, "Pb 6s": {"electrons_per_atom": 1.5, "centre_eV": -8.69, "lower_mark_eV": -10.4, "upper_mark_eV": -3.5}, "Pb 6p": {"electrons_per_atom": 2.5, "centre_eV": -2.65, "lower_mark_eV": -6.0, "upper_mark_eV": -0.7}}, "states_at_the_fermi_level_per_eV_per_atom": 0.53, "mean_states_per_eV_per_atom_in_ranges_from_the_fermi_level": {"−1.5 to 0 eV": 2.19, "−0.3 to 0 eV": null, "0 to 0.3 eV": 0.44, "0 to 1.5 eV": 0.44}, "shares_at_the_fermi_level_percent": {"Pb 6p": 32, "Yb 4f": 21, "Eu 4f": 10, "Eu 5d": 10, "Pd 4d": 9, "Yb 5d": 8, "Pb 6s": 5, "the rest": 5}, "states_at_the_fermi_level_per_eV_per_atom_of_its_element": {"Eu 5d": 0.4, "Eu 4f": 0.43, "Yb 5d": 0.35, "Yb 4f": 0.88, "Pd 4d": 0.19, "Pb 6s": 0.055, "Pb 6p": 0.34}}, "structure": {"cell": {"a": 7.663, "b": 4.577, "c": 11.553}, "sites": [["Eu", "2a", 0, 0, 0], ["Yb", "2b", 0.5, 0, 0.1471], ["Pd", "2a", 0, 0, 0.2701], ["Pd", "2b", 0.5, 0, 0.8797], ["Pb", "4c", 0.2108, 0, 0.7135], ["Pb", "4c", 0.2936, 0, 0.4319]], "relaxed_in": "r²SCAN", "starting_structure": "a calculated one from the Open Quantum Materials Database"}, "ground_state": {"method": "r²SCAN", "program": "our DFT code", "energy_above_hull_meV_per_atom": 20, "magnetic_order": "antiferromagnetic", "kind_of_order_is_decided_in_this_method": false}, "notes_on_the_results": {"notes": ["No value is given for the mean density of states from −0.3 to 0 eV, since the k-mesh may be too coarse for it.", "Within 1.5 eV of the Fermi level the density of states, per eV and atom and averaged over about 0.1 eV, is highest (10.96) at −0.30 eV. It stays above half of that from −0.42 to −0.23 eV. Within 1.5 eV of the Fermi level it is lowest (0.33) at +0.50 eV.", "These states are calculated without spin–orbit coupling, which would split Eu 4f, Pb 6p and Yb 4f.", "The remaining notes are on the crystal's structure and ground state.", "The magnetic order is undecided, since the lowest states are too close to rank with confidence.", "Spin–orbit coupling takes the ground state's density of states at the Fermi level from 0.53 to 0.74 per eV per atom. So large a change may come from a sharp peak, and is then unreliable. The coupling's change in the states at the Fermi level is only rough, above all near a band's edge, since its tetrahedra aren't corrected for the bands' curvature."]}, "run_times": {"this_property": ["Our DFT code, r²SCAN single point with density of states (16 atoms, 192 k-points, 1,280-point k-mesh for the density of states, spin-polarised): 2.9 min on 16 vCPUs (AMD EPYC)."]}}